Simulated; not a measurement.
{"formula": "TlHg3F7", "space_group": "C2/m", "property": "relaxed structure and formation energy", "method": {"name": "r²SCAN", "program": "our DFT code", "known_error": "On oxides and halides in our tests, it missed measured formation enthalpies by 0.07 eV per atom and volumes by 1% on average. Its competing phases and elements may have used any of our builds. Put on one zero, their energies agreed within 0.13 meV per atom in nine of ten, but about one magnetic run in fifty ended in another state."}, "notes": ["A learned potential took the relaxation's first steps, and DFT finished it. No distortion of lower symmetry was looked for, except any that an order of spins or orbitals brings, so the crystal may be unstable against one.", "The values with spin–orbit coupling rest on a further run, with no atom moved. All the others leave it out. In our tests on six compounds, our DFT code and VASP differed by 0.01 eV per atom on average in the coupling's effect on the formation energy.", "The hull is built from a list of measured and predicted phases of these elements, in the same method. Most of those were relaxed by a learned potential and then loosely by DFT, which in a few left the potential's cell as it was.", "Without spin–orbit coupling, which lowers free atoms of Tl, Pb, Bi and Po, the cohesive energy is too high.", "A label such as Hg1 counts that element's sites, in the structure's order.", "The formation energy is relative to hcp Tl, solid Hg and F₂ molecules.", "Our list of phases has no other structure of this formula, so none was compared.", "Without spin–orbit coupling, the gap in r²SCAN of a halide of Tl or Pb is typically about 10% too narrow."], "structure": {"cell": {"a": 7.613, "b": 8.373, "c": 6.202, "beta": 115}, "sites": [["Tl", "2a", 0, 0, 0], ["Hg", "2b", 0, 0.5, 0], ["Hg", "4h", 0, 0.2667, 0.5], ["F", "2c", 0, 0, 0.5], ["F", "4i", 0.3731, 0, 0.2712], ["F", "8j", 0.1608, 0.2859, 0.2449]], "relaxed_in": "r²SCAN", "before_relaxation": {"source": "a calculated one from the Alexandria database", "space_group": "C2/m", "cell": {"a": 7.879, "b": 8.484, "c": 6.372, "beta": 116.25}, "sites": [["Tl", "2a", 0, 0, 0], ["Hg", "2b", 0, 0.5, 0], ["Hg", "4h", 0, 0.2678, 0.5], ["F", "2c", 0, 0, 0.5], ["F", "4i", 0.3708, 0, 0.2639], ["F", "8j", 0.1528, 0.2842, 0.2481]]}}, "values": {"formation_energy_eV_per_atom": -1.642, "energy_above_hull_meV_per_atom": 36, "cohesive_energy_eV_per_atom": 2.52, "band_gap_eV": 2.29, "gap_is_direct": false, "least_direct_gap_eV": 2.51, "density_g_per_cm3": 8.7, "volume_Å3_per_atom": 16.29, "magnetic_order": "none", "formation_energy_with_spin_orbit_eV_per_atom": -1.608, "band_gap_with_spin_orbit_eV": 2.28, "least_direct_gap_with_spin_orbit_eV": 2.48, "dimensions_of_bonding": 3, "is_polar": false, "nearest_neighbours_Å": {"Hg–F": 2.23, "Tl–F": 2.62}, "neighbours": {"Tl": "8 F (2 at 2.62, 4 at 2.82 and 2 at 3.10 Å)", "Hg1": "6 F (2 at 2.27 and 4 at 2.33 Å) [HgF₆ octahedron, angles 78 to 102°]", "Hg2": "7 F at 2.23 to 2.43 Å", "F1": "2 Hg at 2.23 Å (180° apart) and 2 Tl at 3.10 Å", "F2": "3 Hg (1 at 2.27 and 2 at 2.37 Å) and 1 Tl at 2.62 Å", "F3": "3 Hg (1 at 2.33, 1 at 2.38 and 1 at 2.43 Å) and 1 Tl at 2.82 Å"}, "shortest_distances_of_other_pairs_Å": {"Hg–Hg": 3.66, "Tl–Hg": 3.81}, "lowest_mixture_of_other_formulas": [{"formula": "HgF2", "space_group": "Fm-3m", "share_of_atoms": 0.636, "formation_energy_eV_per_atom": -1.614, "structure_is_from": "the Materials Project"}, {"formula": "Tl3F5", "space_group": "Pnma", "share_of_atoms": 0.242, "formation_energy_eV_per_atom": -2.007, "structure_is_from": "Alexandria"}, {"formula": "HgF", "space_group": "I4/mmm", "share_of_atoms": 0.121, "formation_energy_eV_per_atom": -1.358, "structure_is_from": "the Materials Project"}], "energy_above_that_mixture_meV_per_atom": 36}, "notes_on_the_results": {"notes": ["Through its 8 F, Tl shares edges with 10 Hg, and corners with 2 Tl and 2 Hg. Through its 6 F, Hg1 shares edges with 2 Tl and 4 Hg, and corners with 2 Tl and 4 Hg (Hg–F–Hg 133°). Through its 7 F, Hg2 shares edges with 4 Tl and 5 Hg, and corners with 3 Hg.", "The relaxed crystal is itself among the listed phases, one from Alexandria.", "No moments survive from a start with parallel spins.", "The band gap is indirect, from the zone-boundary point k = (1, 0, −0.5) to Γ. The least direct gap lies at the zone-boundary point k = (0, 0, 0.5). Here k is in the reciprocal axes of the conventional cell."]}, "run_times": {"relaxation_and_ground_state": ["The learned potential PET-MAD, first guess at the structure, which DFT may not use (11 atoms): 13 s on 4 vCPUs (AMD EPYC).", "Our DFT code, r²SCAN single point (11 atoms, 48 k-points, spin-polarised): 8 s on 16 vCPUs (AMD EPYC).", "Our DFT code, r²SCAN single point (11 atoms, 36 k-points): 8 s on 4 vCPUs (Intel Xeon Platinum 8375C).", "Our DFT code, r²SCAN relaxation, 2 runs (11 atoms): 10 s (48 k-points, 9 steps) and 18 s (245 k-points, 2 steps) on 4 vCPUs.", "Our DFT code, r²SCAN single point with band energies, 2 runs (11 atoms, 48 k-points): 8 s (bands at 40 k-points) and 9 s (bands at 118 k-points) on 4 vCPUs.", "Our DFT code, r²SCAN+SOC single point with band energies (11 atoms, 36 k-points, bands at 11 k-points): 6 s on 16 vCPUs (AMD EPYC).", "Together these used 8.1 vCPU-minutes."]}}